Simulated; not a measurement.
{"formula": "La2Zr2O7", "space_group": "Fd-3m", "property": "relaxed structure and ground state", "method": {"name": "BEEF-vdW", "program": "VASP 6.6.1", "in_general": "The crystal is relaxed with density functional theory in VASP, a plane-wave PAW code, using BEEF-vdW, a nonlocal van der Waals functional that was trained on molecules, solids and surfaces, with spin. DFT starts from a learned potential's guess (PET-MAD or PET-OMat) where that lies near the starting structure, and from the starting structure too where the guess goes far. A few collinear magnetic orders are tried wherever a moment survives, and the relaxation keeps the starting symmetry unless such an order lowers it. All this is at 0 K, for perfectly ordered crystals, without zero-point energy, spin–orbit coupling or a Hubbard U. VASP gives the energies, forces and stresses, and our own optimiser moves the atoms and the cell, with the stress corrected for the finite cutoff."}, "structure": {"origin_choice": 2, "cell": {"a": 10.896}, "sites": [["La", "16c", 0, 0, 0], ["Zr", "16d", 0.5, 0.5, 0.5], ["O", "8a", 0.125, 0.125, 0.125], ["O", "48f", 0.4189, 0.125, 0.125]], "relaxed_in": "BEEF-vdW", "starting_structure": "a measured one from the Crystallography Open Database", "before_relaxation": {"space_group": "Fd-3m", "origin_choice": 2, "cell": {"a": 10.786}, "sites": [["La", "16c", 0, 0, 0], ["Zr", "16d", 0.5, 0.5, 0.5], ["O", "8a", 0.125, 0.125, 0.125], ["O", "48f", 0.42, 0.125, 0.125]]}}, "values": {"volume_Å3_per_atom": 14.7, "density_g_per_cm3": 5.88, "formation_energy_eV_per_atom": -3.541, "band_gap_eV": 4.05, "least_direct_gap_eV": 4.05, "magnetic_order": "none"}, "measured": ["Measured at an unlisted temperature: a = 10.786 Å (Deiseroth and Müller-Buschbaum, Zeitschrift für anorganische und allgemeine Chemie, 1970; COD 2002248). The relaxed volume is 3.1% larger. In the measured cell, the relaxed fractional coordinates put every atom within 0.02 Å of its measured place."], "notes_on_the_results": {"notes": ["Relaxed La₂Zr₂O₇: space group Fd-3m, 22 atoms in the primitive cell, 14.70 Å³ per atom, 5.88 g/cm³", "Neighbours: La has 8 O (2 at 2.36 and 6 at 2.66 Å, the nearest two 180° apart). Zr has 6 O at 2.12 Å [ZrO₆ octahedron, angles 83 to 97°]. O1 has 4 La at 2.36 Å. O2 has 2 Zr at 2.12 Å (131° apart) and 2 La at 2.66 Å. The shortest La–La distance is 3.85 Å, La–Zr 3.85 Å and Zr–Zr 3.85 Å.", "Formation energy: −3.541 eV per atom, from double hcp La (space group P6_3/mmc), hcp Zr (space group P6_3/mmc) and O₂ molecules.", "Magnetism: no moments survive from a start with parallel spins.", "Band gap (BEEF-vdW): 4.05 eV, direct, at X. The valence bands are as high at Γ, to within 0.01 eV."]}, "run_times": {"this_calculation": ["VASP, BEEF-vdW single point, 2 runs (22 atoms): 81 s (16 k-points, spin-polarised, light settings) and 10 min (4×4×4 k-mesh) on 32 vCPUs (AMD EPYC).", "The learned potential PET-OMat, finite-difference Hessian to precondition DFT's relaxation (22 atoms): 13 s on 4 vCPUs (AMD EPYC).", "VASP, BEEF-vdW relaxation (22 atoms, 16 k-points, 3 steps): 2.9 min on 32 vCPUs (AMD EPYC).", "VASP, BEEF-vdW single point with band energies (22 atoms, 3×3×3 k-mesh, bands at 25 k-points): 8.2 min on 32 vCPUs (AMD EPYC).", "Together these used 12 vCPU-hours."]}}